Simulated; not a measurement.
{"formula": "Pb9As4S15", "space_group": "R3m", "property": "band gap", "method": {"name": "HSE06, without phonons or spin–orbit coupling, but for the values that name the coupling", "program": "dft", "known_error": "In our tests on 56 compounds of Tl, Pb or Bi, HSE06 without spin–orbit coupling missed the measured gap by 0.5 eV on average, and was usually too wide."}, "notes": ["HSE06's band edges were sought on its k-mesh, at points where the ground state's bands lie at or near their edges, and where its own levels pointed to a narrower gap. So a place that symmetry doesn't fix is usually taken from those bands, and is only rough.", "The change that spin–orbit coupling makes to the gap is from HSE06 made self-consistent with it.", "HSE06's band edges weren't searched for again with the coupling, so its gap with that may really be narrower.", "In our tests on 16 gaps under 4 eV, HSE06 with the coupling was 0.2 eV narrower than measured on average, and it can be 1 eV narrower in an ionic crystal.", "Coordinates of k are in the reciprocal axes of the conventional cell."], "caution": "The crystal's structure or ground state is in some doubt; see the notes after the results.", "values": {"band_gap_eV": 2.21, "gap_type": "indirect", "valence_top_at": "near k = (0.59, 0.01, 0.35)", "conduction_bottom_at": "zone-boundary point k = (0, 1, 0.5)", "least_direct_gap_eV": 2.28, "least_direct_gap_at": "near k = (1, 0, 0.24)", "band_gap_with_spin_orbit_eV": 1.93, "least_direct_gap_with_spin_orbit_eV": 2.04}, "measured": ["Measured: band gap 1.59 eV (gratonite, powder, diffuse reflectance spectroscopy).", "Measured: band gap 1.6 eV (gratonite)."], "structure": {"cell": {"a": 17.784, "c": 7.796}, "sites": [["Pb", "9b", 0.0866, 0.9134, 0], ["Pb", "18c", 0.1083, 0.4228, 0.1564], ["As", "3a", 0, 0, 0.5485], ["As", "9b", 0.1887, 0.8113, 0.7117], ["S", "9b", 0.1487, 0.8513, 0.2618], ["S", "9b", 0.2487, 0.7513, 0.8768], ["S", "9b", 0.2687, 0.7313, 0.3542], ["S", "18c", 0.0326, 0.42, 0.5]], "relaxed_in": "r²SCAN+rVV10", "starting_structure": "a measured one from the Crystallography Open Database"}, "ground_state": {"method": "r²SCAN+rVV10", "program": "dft", "energy_above_hull_meV_per_atom": 3, "band_gap_eV": 1.81, "band_gap_with_spin_orbit_eV": 1.55, "magnetic_order": "none"}, "notes_on_the_results": {"notes": ["The remaining notes are on the crystal's structure and ground state.", "The ground state's band edges weren't searched for again with spin–orbit coupling, so its gap with that may be too wide."]}, "run_times": {"this_property": ["HSE06 single point with band energies (28 atoms, 3×3×3 k-mesh, bands at 6 k-points): 4.1 min on 32 vCPUs (Intel Xeon).", "HSE06 single point with band energies (28 atoms, 5 k-points, bands at 3 k-points): 73 s on 16 vCPUs (Intel Xeon).", "HSE06+SOC single point with band energies (28 atoms, 5 k-points, bands at 3 k-points): 9.6 min on 32 vCPUs (Intel Xeon).", "Together these used 7.6 vCPU-hours."]}}